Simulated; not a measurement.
{"formula": "FeCO3", "space_group": "R-3c", "property": "how the gap and the moments change with volume and pressure", "method": {"name": "a calculation under pressure, starting from the crystal as relaxed in r²SCAN+D4", "program": "our DFT code", "run_in": "r²SCAN+D4", "as_run": ["Our DFT code calculated the response to pressure, in r²SCAN+D4."], "in_general": "The crystal is held at 2% less and more volume, or 1% if its gap is narrow, with its shape and atoms relaxed, in the ground state's own method and magnetic order. The gap is that method's own, and not a hybrid's. No slope counts where the two sides differ widely, as when another band edge or spin state takes over. Our DFT code or VASP gives each cell's forces, stress, moments and levels. Our DFT code relaxes the atoms, and our own scripts do so for VASP, whose stress they correct for its cutoff. They also choose the cells and take differences."}, "notes": ["Our DFT code calculated the response to pressure, in r²SCAN+D4."], "structure": {"cell": {"a": 4.669, "c": 15.184}, "sites": [["Fe", "6b", 0, 0, 0], ["C", "6a", 0, 0, 0.25], ["O", "18e", 0.2753, 0, 0.25]], "relaxed_in": "r²SCAN+D4", "starting_structure": "a measured one from the Crystallography Open Database"}, "values": {"gap's_slope_with_the_logarithm_of_the_volume_in_eV": 1.94, "gap's_slope_with_pressure_in_meV_per_GPa": -15.8, "least_direct_gap's_slope_with_the_logarithm_of_the_volume_in_eV": 1.7, "growth_of_the_moments_for_1%_more_volume_in_%": 0.1, "bulk_modulus_under_hydrostatic_pressure_in_GPa": 123}, "notes_on_the_results": {"notes": ["Under pressure: with 2% less and more volume (steps of 0.02 in ln V), and the shape and atoms relaxed, in the same magnetic order, the pressure changes by +2.57 and −2.34 GPa, which is a bulk modulus of 123 GPa. Each 1% of volume changes a by 0.20% and c by 0.58%.", "The r²SCAN+D4 gap changes by −40 meV when squeezed and by +38 meV when stretched, so dE/d ln V is 1.94 eV and dE/dP is −15.8 meV per GPa.", "The least direct gap changes by −35 meV when squeezed and by +33 meV when stretched, so its dE/d ln V is 1.70 eV and its dE/dP is −13.8 meV per GPa.", "The integral of the spin density's size, which is 0.77 μB per atom, changes by −0.20% when squeezed and by +0.19% when stretched, so d ln m/d ln V is 0.10."]}, "run_times": {"this_calculation": ["Our DFT code, r²SCAN+D4 relaxation in a fixed cell, 5 runs (20 atoms, 210 k-points, spin-polarised): from 82 s (2 steps) to 6.3 min (4 steps) on 16 vCPUs, summing to 19 min.", "Our DFT code, r²SCAN+D4 relaxation in a fixed cell, 2 runs (20 atoms, 210 k-points, spin-polarised): 8.0 min (5 steps) and 12 min (6 steps) on 32 vCPUs.", "Our DFT code, r²SCAN+D4 relaxation in a fixed cell, with its SCF unconverged, 2 runs (20 atoms, 210 k-points, spin-polarised): 2.4 to 5.3 min each on 16 vCPUs.", "Our DFT code, r²SCAN+D4 single point, 3 runs (10 atoms, 400 k-points, spin-polarised): 20 to 23 s each on 16 vCPUs (AMD EPYC), summing to 63 s.", "Our DFT code, r²SCAN+D4 single point with band energies, 3 runs (10 atoms, 400 k-points, bands at 156 k-points, spin-polarised): 26 to 47 s each on 16 vCPUs, summing to 1.7 min.", "Together these used 19 vCPU-hours."]}}